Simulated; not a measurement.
{"formula": "SrCo(CO3)2", "space_group": "P-1", "property": "band gap", "method": {"name": "HSE06, without phonons or spin–orbit coupling", "program": "dft", "known_error": "In our tests on 44 magnetic insulators of 3d metals, HSE06 missed the measured gap, mostly an edge of absorption, by 0.7 eV on average, and was usually too wide."}, "notes": ["Whether the gap is direct is judged in the zone of the magnetic cell, which is twice as large as the crystal's primitive cell and folds its bands.", "Excitations within a partly filled d shell can absorb light far below this gap.", "The remaining notes are on the crystal's structure and ground state.", "The crystal's structure is within 0.1 Å of space group R-3.", "r²SCAN+U can choose the wrong magnetic order, or give one to a crystal that really has none.", "With a U, an order of the d orbitals can distort a crystal far more than it really does."], "structure": {"cell": {"a": 4.904, "b": 4.908, "c": 6.219, "alpha": 90.47, "beta": 112.91, "gamma": 119.58}, "sites": [["Sr", "1a", 0, 0, 0], ["Co", "1g", 0, 0.5, 0.5], ["C", "2i", 0.4783, 0.2378, 0.7183], ["O", "2i", 0.2352, 0.5293, 0.2756], ["O", "2i", 0.2485, 0.2903, 0.7236], ["O", "2i", 0.4325, 0.9569, 0.7242]], "relaxed_in": "r²SCAN+U (U = 2.3 eV on Co)", "starting_structure": "a guess, made by putting other elements into a known structure and scaling its cell"}, "values": {"band_gap_eV": 4.77, "gap_type": "indirect", "least_direct_gap_eV": 4.88, "sizes_of_the_largest_moments_within_atomic_spheres_μB": {"Co": 2.66}}, "ground_state": {"method": "r²SCAN+U", "program": "dft", "energy_above_hull_meV_per_atom": 26, "band_gap_eV": 3.55, "magnetic_order": "antiferromagnetic"}, "notes_on_the_results": {"notes": ["The remaining notes are on the crystal's structure and ground state.", "The crystal's relaxation began in space group R-3 with 10 atoms in the primitive cell, and didn't keep that symmetry."]}, "run_times": {"this_property": ["HSE06 single point with band energies (20 atoms, 24 k-points, bands at 5 k-points, spin-polarised): 78 s on 16 vCPUs (AMD EPYC)."]}}